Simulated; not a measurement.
{"formula": "CrB4", "space_group": "Immm", "property": "a calculation that gave no result", "of": {"calculation": "a core-hole calculation", "settings": {"element": "Cr", "functional": "hse06"}}, "method": {"name": "a core-hole calculation in HSE06, for the crystal as relaxed in r²SCAN", "program": "dft"}, "notes": ["The remaining notes are on the crystal's structure and ground state.", "A real form can lie above another if it is made at high pressure or temperature. DFT can also misrank two forms, as r²SCAN puts rutile above anatase, and hcp Co above bcc.", "r²SCAN puts the magnetic metals Cr, Fe and Co too low in energy beside many of their compounds, so one that has been made can seem unstable, most of all where that element is among its competing phases."], "caution": "The crystal's structure or ground state is in some doubt; see the notes after the results.", "structure": {"cell": {"a": 2.85, "b": 4.731, "c": 5.46}, "sites": [["Cr", "2a", 0, 0, 0], ["B", "8l", 0, 0.1961, 0.3422]], "relaxed_in": "r²SCAN", "starting_structure": "a calculated one from the Materials Project"}, "ground_state": {"method": "r²SCAN", "program": "dft", "energy_above_hull_meV_per_atom": 9, "magnetic_order": "none"}, "notes_on_the_results": {"notes": ["The DFT code gave no binding energy, since with the hole the supercell's moments or occupations changed by more than it allows for a hole.", "The remaining notes are on the crystal's structure and ground state.", "The crystal lies 9 meV per atom above another structure of this formula, one from the Materials Project in space group Pnnm."]}, "run_times": {"this_calculation": ["HSE06 single point (5 atoms, 768 k-points): 48 s on 16 vCPUs (AMD EPYC).", "HSE06 ΔSCF core-level binding energy from a ground state and a spin-polarised core-hole run, with its final state rejected (80 atoms, 45 k-points): 51 min on 32 vCPUs (AMD EPYC).", "Together these used 27 vCPU-hours."]}}